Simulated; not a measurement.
{"formula": "MgCd7O8", "space_group": "P3m1", "property": "point defect", "of": {"defect": "interstitial Mg"}, "method": {"name": "r²SCAN supercell at one k-point, searched from several starting structures in PBEsol, corrected for its size, and set against HSE06's band edges", "program": "VASP 6.6.1, with our DFT code for the band edges and the permittivity, and pydefect 0.10.1 for the correction"}, "notes": ["Only its likeliest places were calculated, so a lower one may have been missed. Only the nearest neighbours are listed, so longer bonds may be left out.", "The remaining notes are on the crystal's structure and ground state.", "The gap of an oxide of Zn, Cd, In or tetravalent Sn in r²SCAN is often half the real one."], "caution": "Some of these results are doubtful; see the notes after them.", "values": {"host_band_gap_eV": 1.46, "stable_charges": [2, 1, 0], "further_charges_may_be_stable": true, "transition_levels": [{"charges": "+2/+1", "above_valence_band_eV": 1.38, "below_conduction_band_eV": 0.08, "kind": "shallow donor"}, {"charges": "+1/0", "above_valence_band_eV": 1.44, "below_conduction_band_eV": 0.02, "kind": "shallow donor"}], "formation_energy_with_fermi_level_at_valence_band_top_eV": {"+2": -2.35, "+1": -0.96, "0": 0.47}, "formation_energy_with_fermi_level_in_mid_gap_eV": -0.89, "growth_for_these_energies": {"favours_the_defect": "most", "chemical_potentials_from_elements_at_0_K_eV": {"Mg": -3.43}, "in_equilibrium_with": ["the phases into which the crystal would decompose, in its place", "elemental Cd", "solid CdO from the Materials Project", "solid MgO from the Materials Project"]}, "opposite_growth": {"chemical_potentials_from_elements_at_0_K_eV": {"Mg": -4.85}, "in_equilibrium_with": ["the phases into which the crystal would decompose, in its place", "O₂ gas at 1000 K and 1 bar", "solid MgO from the Materials Project"], "adds_to_formation_energy_eV": 1.41}}, "structure": {"cell": {"a": 7.184, "c": 5.597}, "sites": [["Mg", "1a", 0, 0, 0], ["Cd", "1b", "1/3", "2/3", 0.4919], ["Cd", "3d", 0.5026, 0.4974, 0.9916], ["Cd", "3d", 0.8376, 0.1624, 0.498], ["O", "1a", 0, 0, 0.3512], ["O", "1b", "1/3", "2/3", 0.8873], ["O", "3d", 0.5019, 0.4981, 0.3877], ["O", "3d", 0.8464, 0.1536, 0.8947]], "relaxed_in": "r²SCAN", "starting_structure": "a calculated one, made by putting other elements into a structure from the Materials Project or the Crystallography Open Database and relaxing it with the learned potential PET-OMat"}, "ground_state": {"method": "r²SCAN", "program": "our DFT code", "energy_above_hull_meV_per_atom": 89, "magnetic_order": "none"}, "notes_on_the_results": {"notes": ["Charges from +2 to 0 were calculated, in a supercell of 96 atoms whose images lie 11.2 Å apart. There, at one mean-value k-point, away from Γ, VASP relaxed six defect structures with PBEsol, and then, with r²SCAN, the best at each charge that the defect held. A relaxation stops, often at its first step in the second functional, once it is predicted to gain under 4 meV more in the first or 8 meV in the second, and that gain is counted. One that runs out of steps may have up to 50 meV left. The size correction (after Kumagai and Oba) uses a static permittivity of 9.7 to 11.0 by axis, from our DFT code's perturbation theory with r²SCAN. That functional gives this crystal a direct gap of only 0.51 eV, so the permittivity is a rough one, from a coarse k-mesh that avoids the points of high symmetry.", "Aligned by the mean electrostatic potential, HSE06's valence-band top lies 0.67 eV below r²SCAN's, and its conduction-band bottom 0.30 eV above r²SCAN's, whose gap is 0.49 eV with the supercell's settings. Unless it is said below, a deep level stays put while those edges move, so its depth changes by that edge's shift.", "The level (+2/+1) is shallow: no deeper state of its electron was found by a search that began in PBEsol, and a hydrogen-like model with a calculated band mass of 0.15 free-electron masses binds it by roughly 0.079 eV. The level (+1/0) is shallow: no deeper state of its electron was found by a search that began in PBEsol, and a hydrogen-like model with a calculated band mass of 0.15 free-electron masses binds it by roughly 0.02 eV.", "At a charge of +2, it has 6 O at 2.07 to 2.31 Å.", "These energies put the crystal 89 meV per atom above its competing phases of other formulas, so it is taken as level with them, which narrows the chemical potentials' range or fixes them. From its element at 0 K, whatever else that would form, it costs 3.43 eV less.", "No run was made at a negative charge, since the search stops where PBEsol shows no level of the defect's own for more electrons, so such a state isn't ruled out.", "O₂ is taken as no richer than at 1000 K and 1 bar, and all else is at 0 K. With the Fermi level less than 1.17 eV above the valence-band top its energy is below zero, so it would form until it had pushed the Fermi level back. No growth is in equilibrium with so unstable a crystal. Its own atoms' chemical potentials are on average 0.09 eV higher than those that are used, and one element's may be many times that, which would shift the formation energies, but not the levels."], "on_the_method": {"known_error": "This sort of defect wasn't checked systematically, but donors' levels deeper than 0.1 eV were 0.4 eV from measured ones on average, and anion vacancies' 0.6 eV; formation energies were 0.5 eV off for Schottky and Frenkel pairs, nearly all in halides, and a like calculation of neutral oxygen vacancies was 0.8 eV off."}}, "run_times": {"this_property": ["Our DFT code, r²SCAN single point (16 atoms, 48 k-points): 10 s on 4 vCPUs (Intel Xeon).", "Our DFT code, HSE06 single point (16 atoms, 80 k-points): 66 s on 16 vCPUs (AMD EPYC).", "Our DFT code, r²SCAN single point with band energies (16 atoms, 96 k-points, bands at 4 k-points): 20 s on 4 vCPUs (AMD EPYC).", "Our DFT code, r²SCAN DFPT permittivity and Born charges with their ground state (16 atoms, 36 k-points): 3.5 min on 16 vCPUs (AMD EPYC).", "Our DFT code, r²SCAN DFPT Γ-point phonons with their ground state (16 atoms, 36 k-points): 27 min on 16 vCPUs (AMD EPYC).", "pydefect, finite-size charge corrections, 5 runs: 2 to 4 s each on 4 vCPUs (AMD EPYC), summing to 13 s.", "Its runs, timed or not, include those on the perfect crystal, and any on an element, but not those behind its hull of competing phases."]}}